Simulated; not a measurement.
{"formula": "BiSbSe3", "space_group": "Pnma", "property": "effective masses", "method": {"name": "r²SCAN+rVV10 without spin–orbit coupling or phonons, as the bare bands' conductivity masses, averaged over each edge's carriers at 300 K", "program": "The DFT code and BoltzTraP2 26.3.1", "known_error": "Without spin–orbit coupling, masses in compounds of Tl, Pb, Bi, Po or At can be far off, and in our tests on two lead chalcogenides were about four times the measured ones or more."}, "notes": ["The layers lie in the bc plane.", "A carrier's mass is the harmonic mean over directions.", "The distance to the next band is the least at one k-point, among the states within 0.1 eV of the edge.", "Spin–orbit coupling on its heavy atoms can change the masses markedly.", "Coordinates of k are in the reciprocal axes of the conventional cell.", "The remaining notes are on the crystal's structure and ground state.", "The ground state's band edges weren't searched for again with spin–orbit coupling, so its gap with that may be too wide. The ground state's two gaps alone don't show whether spin–orbit coupling has inverted the bands.", "Without spin–orbit coupling, the gap in r²SCAN+rVV10 of a compound of Pb, Bi or Po can be far wider than the real one, as it is in PbTe and Bi₂Te₃.", "With spin–orbit coupling a gap in r²SCAN+rVV10 is usually too narrow, unless the bands are inverted, so it needn't be nearer the real one than the gap without."], "values": {"electron_mass_mₑ": 0.43, "electron_masses_by_direction_mₑ": {"along a": 0.3, "along c": 0.49, "along b": 0.67}, "electron_mass_within_layers_mₑ": 0.56, "electron_density_of_states_mass_mₑ": 0.44, "effective_density_of_conduction_states_at_300_K_per_cm3": 7.4e+18, "conduction_bottom_at": "Γ", "distance_to_the_next_conduction_band_eV": 0.29, "hole_mass_mₑ": 1.4, "hole_masses_by_direction_mₑ": {"along c": 0.88, "along b": 1.4, "along a": 2.8}, "hole_mass_within_layers_mₑ": 1.1, "hole_density_of_states_mass_mₑ": 3.0, "effective_density_of_valence_states_at_300_K_per_cm3": 1.3e+20, "valence_top_at": "near k = (0.4, 0.03, 0.06)", "distance_to_the_next_valence_band_eV": 0.0}, "structure": {"cell": {"a": 11.902, "b": 4.065, "c": 11.578}, "sites": [["Bi", "4c", 0.0098, 0.25, 0.1671], ["Sb", "4c", 0.3517, 0.25, 0.9546], ["Se", "4c", 0.0543, 0.25, 0.6293], ["Se", "4c", 0.2105, 0.25, 0.3049], ["Se", "4c", 0.3728, 0.25, 0.5556]], "relaxed_in": "r²SCAN+rVV10", "starting_structure": "a calculated one from the Materials Project"}, "ground_state": {"method": "r²SCAN+rVV10", "program": "dft", "energy_above_hull_meV_per_atom": 5, "magnetic_order": "none"}, "run_times": {"this_property": ["r²SCAN+rVV10 single point with band energies, 6 runs (20 atoms, 20 k-points): from 9 s (bands at 24 k-points) to 66 s (bands at 320 k-points) on 16 vCPUs (AMD EPYC), summing to 4.2 min.", "r²SCAN+rVV10 single point with band energies (20 atoms, 20 k-points, bands at 1 k-point): 11 s on 4 vCPUs (AMD EPYC).", "BoltzTraP2, band interpolation and Boltzmann transport (20 atoms, 8 bands, 590 irreducible k-points): 10 s on 4 vCPUs (Intel Xeon).", "Together these used 69 vCPU-minutes."]}}